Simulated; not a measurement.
{"formula": "Tl2TeS3", "space_group": "Pnma", "property": "spin–orbit splittings at the band edges", "method": {"name": "r²SCAN with spin–orbit coupling", "program": "dft", "known_error": "In our tests on 11 semiconductors with no atom heavier than tellurium, r²SCAN's split-off energies were typically 5% under the measured ones (in Carrier and Wei, arXiv:cond-mat/0403409), while its gaps are usually too narrow, and its spin splittings have had only one test against measurement (Sakano et al., arXiv:1205.3005)."}, "notes": ["The bands, and so the gap, were made self-consistent with spin–orbit coupling, with no atom moved.", "The crystal has an inversion, which with time reversal keeps every level twofold, so no band's spins are split.", "Coordinates of k are in the reciprocal axes of the conventional cell.", "The remaining notes are on the crystal's structure and ground state.", "The gap in r²SCAN+rVV10 is typically 20 to 30% too narrow, by our tests.", "With spin–orbit coupling a gap in r²SCAN+rVV10 is usually too narrow, so it needn't be nearer the real one than the gap without."], "structure": {"cell": {"a": 8.087, "b": 13.494, "c": 5.981}, "sites": [["Tl", "8d", 0.1772, 0.079, 0.1879], ["Te", "4c", 0.3887, 0.25, 0.7431], ["S", "4c", 0.4242, 0.25, 0.3477], ["S", "8d", 0.0567, 0.1096, 0.6685]], "relaxed_in": "r²SCAN+rVV10", "starting_structure": "a measured one from the Crystallography Open Database"}, "values": {"r²SCAN_gap_without_the_coupling_eV": 1.39, "r²SCAN_gap_with_the_coupling_eV": 1.29, "valence_top_at": "Γ", "conduction_bottom_at": "near k = (0, 0, 0.39)", "valence_spin_splitting_meV": 0, "valence_spin_splitting_coefficient_α_eV_Å": 0, "conduction_spin_splitting_meV": 0, "conduction_spin_splitting_coefficient_α_eV_Å": 0}, "measured": ["Measured: smallest direct gap 1.61 eV (UV/Vis/NIR absorption)."], "ground_state": {"method": "r²SCAN+rVV10", "program": "dft", "energy_above_hull_meV_per_atom": 0, "magnetic_order": "none"}, "notes_on_the_results": {"notes": ["Without the coupling, neither edge is a threefold level that lies clear of the other bands, so no split-off energy is given."]}, "run_times": {"this_property": ["r²SCAN single point (24 atoms, 18 k-points): 10 s on 4 vCPUs (Intel Xeon 6975P-C).", "r²SCAN single point (24 atoms, 60 k-points): 15 s on 16 vCPUs (AMD EPYC).", "r²SCAN single point with band energies, 2 runs (24 atoms, 18 k-points): 33 s (bands at 43 k-points) and 80 s (bands at 81 k-points) on 4 vCPUs (Intel Xeon 6975P-C).", "r²SCAN+SOC single point with band energies (24 atoms, 18 k-points, with a search for the band edges over many further k-points): 27 s on 16 vCPUs (AMD EPYC).", "Together these used 19 vCPU-minutes."]}}